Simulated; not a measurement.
{"formula": "CaGdCuSeS2", "space_group": "Cmcm", "property": "Mössbauer parameters", "of": {"nucleus": "155Gd"}, "method": {"name": "r²SCAN", "program": "dft", "known_error": "In our tests its isomer shifts missed 17 measured ones by 0.02 mm/s on average, of a range of 0.7."}, "notes": ["The parameters are for atoms at rest. Velocities are for the γ ray of 86.5 keV. The coupling is eQVzz, for the ground level's tabulated quadrupole moment Q of +1270 mb (Stone, IAEA, INDC(NDS)-0833, 2021).", "The isomer shift is against a source in SmPd₃, from the density at the nucleus by a straight line that is fitted to the measured shifts of 17 sites. Thirteen of those sites are in closely related silicides, and none is in an oxide. In our tests on three metals, Vzz was 0.4 to 1.6 times the measured one.", "Spin–orbit coupling is left out, which can move the gradients at and beside Gd. In our tests it moved some heavy elements' by next to nothing, and Bi's in Bi₂Se₃ by over half.", "The gradients are those of the magnetic state, whose order, uneven filling of the orbitals or slight distortion can give a site a gradient or an asymmetry that the structure's symmetry forbids.", "The remaining notes are on the crystal's structure and ground state.", "The gap in r²SCAN is typically 20 to 30% too narrow, by our tests.", "r²SCAN can choose the wrong magnetic order, or give one to a crystal that really has none."], "caution": "The crystal's structure or ground state is in some doubt; see the notes after the results.", "structure": {"cell": {"a": 3.904, "b": 12.872, "c": 10.646}, "sites": [["Ca", "4c", 0, 0.2318, 0.25], ["Gd", "4a", 0, 0, 0], ["Cu", "4c", 0, 0.524, 0.25], ["Se", "4c", 0, 0.9061, 0.25], ["S", "8f", 0, 0.3644, 0.5813]], "relaxed_in": "r²SCAN", "starting_structure": "a calculated one from the Open Quantum Materials Database"}, "values": {"sites": {"Gd": {"isomer_shift_mm_per_s": 0.55, "quadrupole_coupling_mm_per_s": 3.05, "Vzz_1e21_V_per_m2": 6.94, "asymmetry": 0.32, "Vzz_axis": "towards a neighbouring Se"}}}, "ground_state": {"method": "r²SCAN", "program": "dft", "energy_above_hull_meV_per_atom": 22, "magnetic_order": "antiferromagnetic", "kind_of_order_is_decided_in_this_method": false}, "notes_on_the_results": {"notes": ["No hyperfine field is given, since in our tests at Eu and Gd its contact part was 3 to 8 times the whole measured field.", "The remaining notes are on the crystal's structure and ground state.", "The magnetic order is undecided, since the lowest states are too close to rank with confidence.", "The gap depends on the order: in r²SCAN and on the same k-points, another state, with a net moment of 7.0 μB per formula unit, has a gap that is 0.21 eV narrower."]}, "run_times": {"this_property": ["r²SCAN single point with electric field gradients (12 atoms, 180 k-points, spin-polarised): 56 s on 16 vCPUs (Intel Xeon)."]}}